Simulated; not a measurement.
{"formula": "MgNiCo3O8", "space_group": "R-3m", "property": "a calculation that gave no result", "of": {"calculation": "magnetocrystalline anisotropy", "settings": {"functional": "r2SCAN", "self-consistent": false}}, "method": {"name": "magnetocrystalline anisotropy, for the crystal as relaxed in r²SCAN+U (U = 2.4 eV on Ni and 2.3 eV on Co)", "program": "dft"}, "notes": ["The remaining notes are on the crystal's structure and ground state.", "In our tests on oxides, the gap in r²SCAN with a U missed measured ones by 0.5 eV on average, and was about as often too wide as too narrow.", "r²SCAN+U can choose the wrong magnetic order, or give one to a crystal that really has none."], "caution": "The crystal's structure or ground state is in some doubt; see the notes after the results.", "structure": {"cell": {"a": 5.692, "c": 14.594}, "sites": [["Mg", "3a", 0, 0, 0], ["Ni", "3b", 0, 0, 0.5], ["Co", "9d", 0.5, 0, 0.5], ["O", "6c", 0, 0, 0.2326], ["O", "18h", 0.1538, 0.8462, 0.0988]], "relaxed_in": "r²SCAN+U (U = 2.4 eV on Ni and 2.3 eV on Co)", "starting_structure": "a calculated one from the Materials Project"}, "ground_state": {"method": "r²SCAN+U", "program": "dft", "energy_above_hull_meV_per_atom": 107, "magnetic_order": "ferrimagnetic", "kind_of_order_is_decided_in_this_method": false}, "notes_on_the_results": {"notes": ["The anisotropy is not settled, since the spins' response to spin–orbit coupling comes out unstable. An unstable response may be the method's fault, or the calculated collinear order may be no minimum.", "The remaining notes are on the crystal's structure and ground state.", "Another structure of this formula, one from the Materials Project in space group R3m, lies 28 meV per atom below the crystal.", "The magnetic order is undecided, since the lowest states are too close to rank with confidence."]}, "run_times": {"this_calculation": ["r²SCAN single point with force-theorem magnetic anisotropy, stopped by an error, 3 runs (13 atoms, 4×4×4 k-mesh, spin-polarised): 19 to 38 s each on 16 vCPUs (AMD EPYC), summing to 79 s."]}}